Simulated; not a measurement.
{"formula": "TlIF", "space_group": "P2_1/c", "property": "orbital make-up of the electronic states", "method": {"name": "r²SCAN+rVV10, with Löwdin's projections of the states", "program": "our DFT code", "known_error": "In our tests on 61 crystals, our DFT code and VASP agreed within 0.05 eV on a centre and 1 point on a share nine times in ten, but another choice of orbitals often changes a share by 10 to 60% of itself, and typically moves a centre by 0.1 eV, or by 0.3 for an early metal's d and 0.7 for a metal's p."}, "notes": ["Our DFT code projects the states on free atoms' orbitals, made orthogonal by Löwdin's method, and our own script averages over energy, so counts and shares are approximate.", "A shell's centre is the mean energy of the middle 80% of its filled states, over all its element's atoms, and its marks are the means around their 10% and 90% points. Its count includes its share of the bonds, so a formally empty shell has one too.", "What a shell has below the lowest energy that is counted, as in the 2s bands of N, O and F, is left out, so its count can be short.", "Energies are from the valence-band top, and states are counted down to −12 eV, or −17 for Tl 6s. A shell may have gaps between its marks, so its centre is a mean and needn't be a level. Weight in a distant band can pull a mark far out, and the centre too.", "The shares of the highest filled and the lowest empty state are means over any states that are degenerate with them. Those within 0.3 eV can differ, since a flatter band nearby can outweigh that state.", "The rest of the states lies in shells that aren't named, such as most elements' outer s, or in no orbital, as between the atoms.", "These states are calculated without spin–orbit coupling, which would split I 5p and Tl 6p.", "The remaining notes are on the crystal's structure and ground state.", "The gap of a halide in r²SCAN+rVV10 is typically 25 to 35% too narrow, by our tests.", "With spin–orbit coupling a gap in r²SCAN+rVV10 is usually too narrow, so it needn't be nearer the real one than the gap without."], "structure": {"cell": {"a": 7.611, "b": 7.119, "c": 7.026, "beta": 118.2}, "sites": [["Tl", "4e", 0.1909, 0.094, 0.412], ["I", "4e", 0.3408, 0.5958, 0.4953], ["F", "4e", 0.0242, 0.7252, 0.9397]], "relaxed_in": "r²SCAN+rVV10", "starting_structure": "a calculated one from the Alexandria database"}, "values": {"filled_shells": {"Tl 6s": {"electrons_per_atom": 1.9, "centre_eV": -2.99, "lower_mark_eV": -5.1, "upper_mark_eV": -0.6}, "Tl 6p": {"electrons_per_atom": 0.6, "centre_eV": -2.8, "lower_mark_eV": -6.0, "upper_mark_eV": -0.9}, "I 5p": {"electrons_per_atom": 4.8, "centre_eV": -1.84, "lower_mark_eV": -4.5, "upper_mark_eV": -0.4}, "F 2p": {"electrons_per_atom": 5.6, "centre_eV": -2.99, "lower_mark_eV": -4.8, "upper_mark_eV": -1.3}}, "shares_within_0.3_eV_of_the_valence_band_top_percent": {"I 5p": 72, "Tl 6s": 16, "F 2p": 10, "Tl 6p": 2, "the rest": 1}, "shares_within_0.3_eV_of_the_conduction_band_bottom_percent": {"I 5p": 76, "Tl 6p": 10, "F 2p": 8, "Tl 6s": 1, "the rest": 5}, "shares_of_the_highest_filled_state_percent": {"I 5p": 77, "Tl 6s": 11, "F 2p": 9, "Tl 6p": 2}, "shares_of_the_lowest_empty_state_percent": {"I 5p": 74, "Tl 6p": 13, "F 2p": 7, "the rest": 6}}, "ground_state": {"method": "r²SCAN+rVV10", "program": "our DFT code", "energy_above_hull_meV_per_atom": 56, "magnetic_order": "none"}, "run_times": {"this_property": ["Our DFT code, r²SCAN+rVV10 single point with density of states (12 atoms, 4×4×4 k-mesh, 648-point k-mesh for the density of states): 46 s on 16 vCPUs (Intel Xeon)."]}}